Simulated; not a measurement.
{"formula": "ScMoMn", "space_group": "Imma", "property": "electric field gradients and quadrupole couplings", "method": {"name": "r²SCAN", "program": "dft", "known_error": "In our tests on 74 crystals, none a known magnet or with a U, 83 quadrupole couplings lay typically 10% from the measured ones, but small ones can be far off, and in four salts with nearly degenerate d orbitals Fe's Mössbauer splittings were mostly 1.6 to 3 times too large."}, "notes": ["The gradients are for atoms at rest. Vzz is the tensor's principal value of largest size. A coupling is the size of eQVzz/h, for the isotope's tabulated quadrupole moment Q (Stone, IAEA, INDC(NDS)-0833, 2021).", "The gradients are those of the magnetic state, whose order, uneven filling of the orbitals or slight distortion can give a site a gradient or an asymmetry that the structure's symmetry forbids. Where it makes a site's atoms differ, the largest is given. An NQR line leaves out the hyperfine field of that order, which would split it.", "The remaining notes are on the crystal's structure and ground state.", "r²SCAN can give a metal moments that are too large, or that the real one lacks, and can choose the wrong order."], "caution": "Some of these results are doubtful; see the notes after them.", "structure": {"cell": {"a": 5.336, "b": 5.072, "c": 7.507}, "sites": [["Sc", "4e", 0, 0.25, 0.625], ["Mo", "4a", 0, 0, 0], ["Mn", "4c", 0.25, 0.25, 0.25]], "relaxed_in": "r²SCAN", "starting_structure": "a calculated one from the Alexandria database"}, "values": {"sites": {"Sc": {"Vzz_1e21_V_per_m2": -0.82, "asymmetry": 0.88, "Vzz_axis": "along a", "isotope": "45Sc", "quadrupole_coupling_size_MHz": 4.38, "highest_NQR_line_MHz": 0.861}, "Mo": {"Vzz_1e21_V_per_m2": 9.99, "asymmetry": 0.42, "isotope": "95Mo", "quadrupole_coupling_size_MHz": 5.31, "highest_NQR_line_MHz": 1.54}, "Mn": {"Vzz_1e21_V_per_m2": -3.15, "asymmetry": 0.2, "isotope": "55Mn", "quadrupole_coupling_size_MHz": 25.1, "highest_NQR_line_MHz": 7.49}}}, "ground_state": {"method": "r²SCAN", "program": "dft", "energy_above_hull_meV_per_atom": 51, "magnetic_order": "antiferromagnetic"}, "notes_on_the_results": {"notes": ["At Mo and Mn, a coarser mesh of k-points may change the gradient by up to a quarter, or by 0.04 × 10²¹ V/m² where it is small.", "Where the asymmetry is near 1, Vzz's sign and axis say little."]}, "run_times": {"this_property": ["r²SCAN single point with electric field gradients, 2 runs (12 atoms, spin-polarised): 26 s (420 k-points) and 41 s (864 k-points) on 16 vCPUs (AMD EPYC)."]}}